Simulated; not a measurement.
{"series": "Capture at the levels of Al_Si–O_i in silicon", "what_changes": "the charge", "about": "These values are gathered from the members' own records, and the series may have further members that aren't given here. A pair of members is compared in the methods that have both. The methods disagree on it if two put it in opposite orders, each by more than any stated margin, and it's otherwise too close to tell if one is within that margin. Signs are counted likewise. A percentage is null where the mean size is within the margin. Agreement between methods doesn't show that they're right.", "quantities": [{"quantity": "the level above the valence band, in eV", "methods_and_checks": ["DFT, in supercells of 120 to 224 sites, with the screened hybrid HSE06, r²SCAN with 1/ε∞ of exact exchange (DD-r²SCAN), the middle-range hybrid HISS and plain r²SCAN. Each has its own band edges and its own curves, along the line between the two charges' minima. A small v is a vacancy. HSE06's levels passed their lab check, missing 55 measured ones, mostly in Si, Ge and GaN, by 0.13 eV on average (10% of the gap), while HISS's and r²SCAN's failed it. HSE06's differences within a host missed by 0.14 eV, nearly their own mean size, its only three in oxides were about 0.4 eV too shallow, and no gate oxide or silicon nitride was checked."], "members": [{"member": "(+1/0)", "note": "0 is never the stable charge. Its own record has further notes. It's outside the gap in r²SCAN.", "HSE06": 0.3, "DD-r²SCAN": 0.14, "HISS": 0.43, "r²SCAN": -0.08}, {"member": "(0/-1)", "note": "0 is never the stable charge.", "HSE06": 0.2, "DD-r²SCAN": 0.2, "r²SCAN": 0.05}]}, {"quantity": "the mean of the two charges' relaxation energies, in eV", "methods_and_checks": ["DFT, in supercells of 120 to 224 sites, with the screened hybrid HSE06, r²SCAN with 1/ε∞ of exact exchange (DD-r²SCAN), the middle-range hybrid HISS and plain r²SCAN. Each has its own band edges and its own curves, along the line between the two charges' minima. A small v is a vacancy. These missed their lab check: 20 in HSE06, mostly in GaN, were too large by 0.17 eV on average (53% of their mean), as an offset and not a factor, though changes within a host were good to 28%."], "members": [{"member": "(+1/0)", "note": "0 is never the stable charge. Its own record has further notes. HSE06's, DD-r²SCAN's, HISS's and r²SCAN's rest on an extended curve.", "HSE06": 0.77, "HISS": 0.95}, {"member": "(0/-1)", "note": "0 is never the stable charge. HSE06's, DD-r²SCAN's and HISS's rest on an extended curve.", "HSE06": 0.22, "DD-r²SCAN": 0.19, "HISS": 0.31}]}, {"quantity": "the classical barrier to capturing an electron, in eV, where the level is in the gap and the curves give one under 2.5", "methods_and_checks": ["DFT, in supercells of 120 to 224 sites, with the screened hybrid HSE06, r²SCAN with 1/ε∞ of exact exchange (DD-r²SCAN), the middle-range hybrid HISS and plain r²SCAN. Each has its own band edges and its own curves, along the line between the two charges' minima. A small v is a vacancy. These missed their lab check: half of 16 in HSE06 were 0.12 to 2.3 eV where the measured activation energy is under 0.09, so a high one doesn't show that the real capture is slow."], "members": [{"member": "(+1/0)", "note": "0 is never the stable charge. Its own record has further notes. HSE06's, DD-r²SCAN's and HISS's rest on an extended curve.", "HSE06": 0.01, "DD-r²SCAN": 0.0, "HISS": 0.01}, {"member": "(0/-1)", "note": "0 is never the stable charge. HSE06's, DD-r²SCAN's and HISS's rest on an extended curve."}]}, {"quantity": "the classical barrier to capturing a hole, in eV, where the level is in the gap and the curves give one under 2.5", "methods_and_checks": ["DFT, in supercells of 120 to 224 sites, with the screened hybrid HSE06, r²SCAN with 1/ε∞ of exact exchange (DD-r²SCAN), the middle-range hybrid HISS and plain r²SCAN. Each has its own band edges and its own curves, along the line between the two charges' minima. A small v is a vacancy. These missed their lab check: half of 16 in HSE06 were 0.12 to 2.3 eV where the measured activation energy is under 0.09, so a high one doesn't show that the real capture is slow."], "members": [{"member": "(+1/0)", "note": "0 is never the stable charge. Its own record has further notes."}, {"member": "(0/-1)", "note": "0 is never the stable charge. HSE06's, DD-r²SCAN's and HISS's rest on an extended curve.", "HSE06": 0.0, "DD-r²SCAN": 0.0, "HISS": 0.01}]}]}